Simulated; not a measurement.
{"formula": "Cs4P2Se9", "space_group": "C2/c", "property": "Bader charges", "method": {"name": "r²SCAN+rVV10, with Bader's analysis of the density", "program": "our DFT code", "known_error": "In our tests on over 100 crystals, our DFT code's and VASP's mean charges of an element differed by 0.01 e in the median, and by about 0.3 e at most, in perchlorates, where our DFT code's match a calculation with all the electrons."}, "notes": ["Sites are numbered by element in the order of the structure's list, and are given only where an element's atoms differ by 0.05 e or more.", "A Bader charge is not an oxidation state: in a salt it's usually smaller, and in an alloy it also counts how the atoms share the space.", "Our own script averages the atoms' charges, and gives any maximum of the density on a bond between two like atoms of a non-metal or metalloid to those atoms.", "The remaining notes are on the crystal's structure and ground state.", "The gap in r²SCAN+rVV10 is typically 20 to 30% too narrow, by our tests."], "structure": {"cell": {"a": 10.09, "b": 10.568, "c": 19.512, "beta": 93.48}, "sites": [["Cs", "8f", 0.034, 0.2511, 0.4756], ["Cs", "8f", 0.1599, 0.096, 0.8281], ["P", "8f", 0.2399, 0.0073, 0.6224], ["Se", "4e", 0, 0.4043, 0.25], ["Se", "8f", 0.0323, 0.4738, 0.8503], ["Se", "8f", 0.1281, 0.1242, 0.1811], ["Se", "8f", 0.1931, 0.2018, 0.646], ["Se", "8f", 0.2495, 0.4636, 0.9869]], "relaxed_in": "r²SCAN+rVV10", "starting_structure": "a calculated one from the Materials Project"}, "values": {"mean_charges_e": {"Cs": 0.8, "P": 0.53, "Se": -0.47}, "charges_of_unlike_sites_e": {"Se1": -0.03, "Se2": -0.24, "Se3": -0.59, "Se4": -0.6, "Se5": -0.68}, "mean_basin_volumes_Å3": {"Cs": 39.2, "P": 15.2, "Se": 36.8}}, "ground_state": {"method": "r²SCAN+rVV10", "program": "our DFT code", "energy_above_hull_meV_per_atom": 0, "magnetic_order": "none"}, "run_times": {"this_property": ["Our DFT code, r²SCAN+rVV10 single point with Bader charges (30 atoms, 48 k-points): 41 s on 16 vCPUs (AMD EPYC)."]}}